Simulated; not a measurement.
{"formula": "C16H14N4NiO6S4", "space_group": "P-1", "property": "refractive index and optical absorption", "method": {"name": "r²SCAN+rVV10 by independent particles, moved to HSE06's gap, without excitons, local fields, phonons or spin–orbit coupling", "program": "dft"}, "notes": ["The onsets rest on HSE06's gap, which is too narrow in such crystals, and leave out excitons, which lower a real edge and so take back much of that error, or reverse it. In our two tests, that gap lay 0.3 and 0.4 eV above the measured edge of absorption.", "Coordinates of k are in the reciprocal axes of the conventional cell."], "caution": "Some of these results are doubtful; see the notes after them.", "values": {"refractive_index_at_long_wavelengths": 1.96, "electronic_permittivity": 3.85, "refractive_index_at_589_nm": 2.13, "refractive_index_at_589_nm_by_polarisation": {"at 46° from b": 1.67, "at 18° from c": 2.04, "at 40° from a": 2.58}, "birefringence_at_long_wavelengths": 0.657, "birefringence_at_589_nm": 0.911, "abbe_number": null, "onset_of_direct_absorption_at_1_per_μm_eV": 2.42, "onset_above_band_gap_eV": 0.0, "onset_of_direct_absorption_at_10_per_μm_eV": 2.66, "direct_absorption_at_589_nm_per_μm": 0, "efficiency_of_an_ideal_solar_cell_0.5_μm_thick_by_direct_absorption_percent": 13.7}, "structure": {"cell": {"a": 5.427, "b": 7.885, "c": 11.814, "alpha": 107.16, "beta": 98.56, "gamma": 91.28}, "sites": [["Ni", "1a", 0, 0, 0], ["C", "2i", 0.127, 0.5166, 0.366], ["C", "2i", 0.1494, 0.5815, 0.1857], ["C", "2i", 0.3145, 0.1632, 0.5794], ["C", "2i", 0.3361, 0.6286, 0.4234], ["C", "2i", 0.361, 0.6931, 0.2381], ["C", "2i", 0.4536, 0.7194, 0.3589], ["C", "2i", 0.46, 0.2158, 0.1808], ["C", "2i", 0.4836, 0.254, 0.0627], ["O", "2i", 0.179, 0.1981, 0.4963], ["O", "2i", 0.3345, 0.6529, 0.9406], ["O", "2i", 0.379, 0.7156, 0.7311], ["N", "2i", 0.0387, 0.4991, 0.2508], ["N", "2i", 0.2663, 0.0271, 0.62], ["H", "2i", 0.0279, 0.4363, 0.4068], ["H", "2i", 0.0646, 0.5557, 0.0933], ["H", "2i", 0.12, 0.5843, 0.7918], ["H", "2i", 0.107, 0.9451, 0.5825], ["H", "2i", 0.3876, -0.0026, 0.6839], ["H", "2i", 0.4066, 0.6471, 0.5173], ["H", "2i", 0.4517, 0.7548, 0.1832], ["S", "2i", 0.2049, 0.0825, 0.1815], ["S", "2i", 0.2477, 0.1642, 0.9435]], "relaxed_in": "r²SCAN+rVV10", "starting_structure": "a measured one from the Crystallography Open Database"}, "ground_state": {"method": "r²SCAN+rVV10", "program": "dft", "energy_above_hull_meV_per_atom": 201, "magnetic_order": "none"}, "notes_on_the_results": {"notes": ["The shift to HSE06's gap, of 1.24 eV, is probably set by d or f levels. It would then be false for the other transitions, and this spectrum far from the real one.", "Every transition is moved up by 1.24 eV, which makes the least direct gap 2.42 eV, as in HSE06. That is also its band gap.", "The transition across r²SCAN+rVV10's least direct gap, at the zone-boundary point k = (0.5, −0.5, 0), is weak: its Kane energy 2|p|²/m is 0.11 eV, as a mean over polarisations. The first transition at that point whose mean Kane energy is 1 eV or more lies 2.62 eV higher.", "Some polarisation reaches 1 per μm at 2.42 eV, and at 2.53 eV all of them do, a spread of 0.10 eV. The first polarisation lies at 26° from a and the last at 36° from b, 84° apart.", "Up to 9 eV, the mean ε₂, smoothed by 0.1 eV, has 6 peaks, of which the lowest in energy and the most prominent are 2.7 at 2.9 eV, 5.7 at 5.0 eV, 3.3 at 6.4 eV and 3.5 at 7.8 eV.", "The mean index rises by 0.2930 from 656 to 486 nm, for an Abbe number of 3.9, which doesn't count, since the crystal absorbs at or near those wavelengths.", "Sunlight (AM1.5G) offers 7.2 mA/cm² above the band gap of 2.42 eV, of which a film 500 nm thick on a mirror, with no reflection at its front, absorbs 7.0. With only the radiative loss of a perfect absorber with that gap, a film's efficiency would be 13.7%. That is as uncertain as the absorption near the edge.", "The shift exceeds the gap that it corrects, so the strength of the absorption near the edge is uncertain.", "If this gap lies between the filled and the empty d levels of Ni, HSE06 may overstate it, since in pyrite it sets such levels over 1 eV farther apart than GW does (Zhang and Jiang, 2021, Front. Chem. 9, 747972). The onsets would then be too high, and the index too low.", "The remaining notes are on the crystal's structure and ground state.", "In our tests on crystals of molecules, so narrow a gap in r²SCAN+rVV10 was typically 40 to 50% narrower than HSE06's."], "on_the_method": {"known_error": "In our test on pyrite, in which so large a shift was set by d levels, this method put the edge of absorption over 1 eV too high."}}, "run_times": {"this_property": ["HSE06 single point with band energies (45 atoms, 36 k-points, bands at 4 k-points): 56 s on 32 vCPUs (Intel Xeon).", "r²SCAN+rVV10 single point with independent-particle optics (45 atoms, 36 k-points, 206 bands, k·p interpolation between the k-points): 78 s on 16 vCPUs (Intel Xeon).", "r²SCAN+rVV10 single point with independent-particle optics (45 atoms, 36 k-points, 1 k-point for the optics, 60 empty bands): 36 s on 16 vCPUs (Intel Xeon).", "Together these used 60 vCPU-minutes."]}}